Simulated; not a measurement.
{"formula": "Gd3Ni13B2", "space_group": "P6/mmm", "property": "Bader charges", "method": {"name": "r²SCAN, with Bader's analysis of the density", "program": "our DFT code", "known_error": "In our tests on over 100 crystals, our DFT code's and VASP's mean charges of an element differed by 0.01 e in the median, and by about 0.3 e at most, in perchlorates, where our DFT code's match a calculation with all the electrons."}, "notes": ["A Bader charge is not an oxidation state: in a salt it's usually smaller, and in an alloy it also counts how the atoms share the space.", "Our own script averages the atoms' charges, and gives any maximum of the density on a bond between two like atoms of a non-metal or metalloid to those atoms.", "Electrons between the atoms, as in an electride, count as an atom's unless the density has a maximum there.", "The remaining notes are on the crystal's structure and ground state.", "r²SCAN can give a metal moments that are too large, or that the real one lacks, and can choose the wrong order."], "values": {"mean_charges_e": {"Gd": 1.55, "Ni": -0.31, "B": -0.33}, "mean_basin_volumes_Å3": {"Gd": 15.8, "Ni": 12.7, "B": 7.7}}, "structure": {"cell": {"a": 4.931, "c": 10.804}, "sites": [["Gd", "1a", 0, 0, 0], ["Gd", "2e", 0, 0, 0.3275], ["Ni", "3g", 0.5, 0, 0.5], ["Ni", "4h", "1/3", "2/3", 0.3197], ["Ni", "6i", 0.5, 0, 0.1336], ["B", "2c", "1/3", "2/3", 0]], "relaxed_in": "r²SCAN", "starting_structure": "a calculated one from the Open Quantum Materials Database"}, "ground_state": {"method": "r²SCAN", "program": "our DFT code", "energy_above_hull_meV_per_atom": 3, "magnetic_order": "ferrimagnetic"}, "run_times": {"this_property": ["Our DFT code, r²SCAN single point with Bader charges (18 atoms, 500 k-points, spin-polarised): 56 s on 16 vCPUs (AMD EPYC)."]}}